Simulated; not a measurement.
{"formula": "Y3CuGa3Sn2", "space_group": "P-62m", "property": "plasma frequency and Fermi velocity", "method": {"name": "r²SCAN", "program": "The DFT code and BoltzTraP2 26.3.1", "known_error": "In our tests on 28 metals, its plasma frequencies missed the measured ones by 13% in the median and were mostly too high, most of all in the magnets Fe and FeSn, at 1.7 and 2.6 times the measured."}, "notes": ["BoltzTraP2 interpolated the bands from 108 irreducible k-points. The sums over the Fermi surface are at 300 K, without spin–orbit coupling. The plasma frequency is Drude's, unscreened. All electrons are taken to have one mean free path λ, which isn't calculated. Correlations that make electrons heavier are left out."], "structure": {"cell": {"a": 7.325, "c": 4.233}, "sites": [["Y", "3f", 0.3789, 0, 0], ["Cu", "1a", 0, 0, 0], ["Ga", "3g", 0.7768, 0, 0.5], ["Sn", "2d", "1/3", "2/3", 0.5]], "relaxed_in": "r²SCAN", "starting_structure": "a calculated one from the Alexandria database"}, "values": {"plasma_frequency_eV": 3.74, "rms_fermi_velocity_1e5_m_per_s": 5.89, "resistivity_times_mean_free_path_1e-16_ohm_m2": 21.3, "lowest_plasma_frequency_eV": 3.7, "highest_plasma_frequency_eV": 3.77, "resistivity_times_mean_free_path_along_best_axis_1e-16_ohm_m2": 21.0, "resistivity_times_mean_free_path_along_worst_axis_1e-16_ohm_m2": 22.2}, "ground_state": {"method": "r²SCAN", "program": "dft", "energy_above_hull_meV_per_atom": 109, "magnetic_order": "none"}, "notes_on_the_results": {"notes": ["The plasma frequency is 3.77 eV in the ab plane and 3.70 along c, with a root mean square of 3.74. On their own k-mesh, these sums have 0.34 states per eV and atom at the Fermi level.", "The resistivity times λ is 21.0 × 10⁻¹⁶ Ω m² in the ab plane and 22.2 along c, with a harmonic mean of 21.3."]}, "run_times": {"this_property": ["r²SCAN single point with band energies, 2 runs (9 atoms, 243 k-points): 20 s (bands at 48 k-points) and 36 s (bands at 108 k-points) on 4 vCPUs (AMD EPYC).", "r²SCAN single point with band energies (9 atoms, 243 k-points, bands at 320 k-points): 21 s on 16 vCPUs (AMD EPYC).", "BoltzTraP2, band interpolation and Boltzmann transport, 2 runs (9 atoms): 5 s (3 bands, 48 irreducible k-points) and 5 s (4 bands, 108 irreducible k-points) on 4 vCPUs (Intel Xeon).", "Together these used 10 vCPU-minutes."]}}